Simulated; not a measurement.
{"formula": "In(SeO3)Cl", "space_group": "Pbca", "property": "refractive index and optical absorption", "method": {"name": "r²SCAN+rVV10 by independent particles, moved to HSE06's gap, without excitons, local fields, phonons or spin–orbit coupling", "program": "dft", "known_error": "In our tests on 54 crystals with direct gaps over 1.2 eV, it missed the refractive index measured below the gap by 3% on average, while Abbe numbers were about a quarter too high, and absorption near the edge was often only half the measured."}, "notes": ["Local fields would lower the index and the absorption most for light polarised perpendicular to its layers. In our tests on four layered semiconductors, that index less the one within the layers was 0.2 to 0.6 too high, so a large birefringence may be half the real one, and a small one many times too small or of the wrong sign.", "The remaining notes are on the crystal's structure and ground state.", "The gap in r²SCAN+rVV10 is typically 20 to 30% too narrow, by our tests."], "structure": {"cell": {"a": 7.052, "b": 16.077, "c": 7.061}, "sites": [["In", "8c", 0.0839, 0.1537, 0.2492], ["Se", "8c", 0.1692, 0.6585, 0.6848], ["Cl", "8c", 0.1675, 0.5426, 0.1914], ["O", "8c", -0.0246, 0.6513, 0.5457], ["O", "8c", 0.1365, 0.1562, 0.5451], ["O", "8c", 0.1657, 0.732, 0.219]], "relaxed_in": "r²SCAN+rVV10", "starting_structure": "a calculated one from the Materials Project"}, "values": {"refractive_index_at_long_wavelengths": 1.88, "electronic_permittivity": 3.55, "refractive_index_at_589_nm": 1.92, "refractive_index_at_589_nm_by_polarisation": {"along a": 2.01, "along b": 1.91, "along c": 1.84}, "birefringence_at_long_wavelengths": 0.159, "birefringence_at_589_nm": 0.169, "abbe_number": 34, "onset_of_direct_absorption_at_1_per_μm_eV": 5.24, "onset_above_band_gap_eV": 0.23, "onset_of_direct_absorption_at_10_per_μm_eV": 5.52, "direct_absorption_at_589_nm_per_μm": 0, "efficiency_of_an_ideal_solar_cell_0.5_μm_thick_by_direct_absorption_percent": 0.0}, "ground_state": {"method": "r²SCAN+rVV10", "program": "dft", "energy_above_hull_meV_per_atom": 0, "magnetic_order": "none"}, "notes_on_the_results": {"notes": ["Every transition is moved up by 0.94 eV, which makes the least direct gap 5.01 eV, as in HSE06. That is also its band gap.", "The transition across r²SCAN+rVV10's least direct gap, at Γ, is weak: its Kane energy 2|p|²/m is 0.02 eV, as a mean over polarisations (0.00 along a, 0.00 along b and 0.05 along c). That is summed over the 2 transitions within about 0.03 eV of the lowest. The first transition at that point whose mean Kane energy is 1 eV or more lies 1.01 eV higher.", "Some polarisation reaches 1 per μm at 5.21 eV, and at 5.47 eV all of them do, a spread of 0.26 eV. By axis, it is first reached at 5.47 eV along a, 5.21 eV along b and 5.29 eV along c.", "Up to 12 eV, the mean ε₂, smoothed by 0.1 eV, has peaks of 3.5 at 6.5 eV and 4.3 at 8.0 eV.", "The onsets share the error of HSE06's gap. In our tests on crystals other than halides to which it gave 4 to 6 eV, HSE06 missed 14 measured band gaps by 0.4 eV on average, nearly always too narrow, and 28 edges of absorption by as much, either way."]}, "run_times": {"this_property": ["HSE06 single point with band energies (48 atoms, 8 k-points, bands at 5 k-points): 39 s on 32 vCPUs (AMD EPYC).", "r²SCAN+rVV10 single point with independent-particle optics (48 atoms, 24 k-points, 377 bands, k·p interpolation between the k-points): 83 s on 16 vCPUs (AMD EPYC).", "r²SCAN+rVV10 single point with independent-particle optics (48 atoms, 24 k-points, 1 k-point for the optics, 89 empty bands): 49 s on 16 vCPUs (AMD EPYC).", "Together these used 56 vCPU-minutes."]}}